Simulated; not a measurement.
{"step": "CH3C(C)C(C)CHCHCC* + O* → CH2C(C)C(C)CHCHCC* + OH*", "face": "Ru(0001)", "about": "Part of a network of reactions for the thermal atomic layer deposition of Ru on itself. The slab was cut from the crystal at rev-vdW-DF2's lattice (a = 2.711, c = 4.276 Å), and is 6.4 Å thick, with its lowest 50% of atoms held. In rev-vdW-DF2's tests of this slab with Cl, CO and an adatom, a finer k-mesh than the energies' moved an energy of adsorption by up to 0.01 eV (0.5%), a wider cell (where the site was the same) by 0.01 eV (0.6%), and more held layers by 0.07 eV (3.3%), where the percentages are of those energies' mean size.", "method": "Plane-wave PAW DFT in our DFT code. rev-vdW-DF2 made the structures and vibrations, from starts that learned potentials proposed, and r²SCAN+rVV10, optB88-vdW and RPBE are single points on those structures. optB88-vdW is close kin to rev-vdW-DF2, so their agreement shows little, and RPBE has no dispersion, so it binds large fragments too weakly. A star marks what is adsorbed. Each fragment is alone in its cell on a clean face, where a film that grows is crowded and rough. Energies are electronic, with no zero-point energy unless they say so. The slab is Ru100, with its lowest 50 atoms held, in a cell of 1.59 nm² by 25 Å, with a dipole correction. Its k-mesh is 2×2 shifted for structures and 3×3 shifted for energies, which are extrapolated from a Gaussian smearing of 0.2 eV. Each energy had a search for lower electronic states. rev-vdW-DF2's also tested for a magnet, and the other methods have spin only where it found one. Wavenumbers are with the slab held still, so by the reduced mass the stretch of a bond to one of its atoms is too low, by up to about half where that atom is much the lighter. Reactants and products are each at their lowest found, and apart, from runs that aren't among those timed here. Atoms count as bonded within 1.22 times the sum of their covalent radii plus 0.1 Å, and hollows of different stacking aren't told apart.", "search": "The learned potential PET-MAD began 18 scans and 40 guesses with the bonds half made, and refined the lowest, which it also tried at 24 other places. Another learned potential climbed from 32 copies of the lowest tops. DFT tried 4 of the lowest paths, and a lower one may exist. Moves between sites and conformers are taken to be faster than the step. One calculator jumped between all these structures, which is the likely cause of any warning on its trajectory's energy.", "known_errors": ["Against 15 barriers of small molecules on Ru, Rh, Ir and NiAl, derived from measurements (three are those of functionals that match molecular beams, one of them RPBE), the mean absolute error was 0.41 eV (46% of the mean size) in rev-vdW-DF2, 0.50 (55%) in r²SCAN+rVV10, 0.35 (39%) in optB88-vdW and 0.16 (18%) in RPBE. On average rev-vdW-DF2 put the 7 from the gas 0.56 eV (77%) too low, the 5 splittings on the surface 0.29 eV (31%) too low and the 3 recombinations 0.28 eV (22%) too high. In rev-vdW-DF2, 29 differences between them of over 0.2 eV (0.87 on average) were 58% off, and 86% had the right sign. So rev-vdW-DF2 missed our pass mark (0.2 eV and 25%, with differences under 50% off and 85% right in sign). RPBE met it. Trends between faces are barely tested. No measured case had a halogen, a precursor or a large ligand, or was on Mo or a silicide.", "A random 162 steps were searched again on PET-MAD alone, about three times as hard and from another seed. In rev-vdW-DF2 its top was over 0.1 eV lower (about 14% of a typical barrier) in 24, and that much higher in 11. Only 10 of the lower ones were converged saddles that lead to the products, and those were at most 0.5 eV lower.", "As a test of the program alone, VASP made r²SCAN+rVV10 single points on the same structures for 1099 steps of smaller fragments without spin. Its barriers differed from our DFT code's by a mean 0.004 eV (0.6% of their mean size), and by at most 0.03."], "outcome": "The top is a saddle that was converged on DFT's forces, with a negative curvature along its mode. DFT relaxations from its two sides gave the structures before and after it. Those could stop at 0.05 eV/Å, so either may be a shelf and no true minimum.", "top_above_the_reactants_eV": {"rev-vdW-DF2": 1.31, "r²SCAN+rVV10": 1.35, "optB88-vdW": 1.34, "RPBE": 1.45, "range": "0.14 eV, 10% of their mean size (0.04 eV without RPBE)"}, "reaction_energy_eV": {"rev-vdW-DF2": 0.61, "r²SCAN+rVV10": 0.56, "optB88-vdW": 0.7, "RPBE": 0.83, "range": "0.27 eV, 40% of their mean size (0.14 eV without RPBE)", "signs": "agree"}, "rates": {"about": "By transition-state theory, at kT/h over the highest in free energy of the top and the two sides, with no tunnelling, diffusion or count of equivalent paths. Where two fragments meet, a constant is per site, and is to be multiplied by both coverages. The adsorbate's atoms vibrate harmonically on a rigid slab, with imaginary modes and those under 50 cm⁻¹ raised to that, which understates the entropy of what is loosely bound.", "°C": [200, 300, 400], "forward": {"rev-vdW-DF2_zero_point_change_to_the_top_eV": -0.12, "rev-vdW-DF2_prefactor_over_the_top_at_300_°C_per_s": "3.5e+12", "log10_rate_constant_per_s": {"rev-vdW-DF2": [-0.2, 2.1, 3.6], "r²SCAN+rVV10": [-0.6, 1.7, 3.4], "optB88-vdW": [-0.5, 1.8, 3.4], "RPBE": [-1.6, 0.9, 2.6], "range": [1.4, 1.2, 1.0], "range_without_RPBE": [0.4, 0.4, 0.2]}}, "backward": {"rev-vdW-DF2_zero_point_change_to_the_top_eV": -0.09, "rev-vdW-DF2_prefactor_over_the_top_at_300_°C_per_s": "4.0e+12", "log10_rate_constant_per_s": {"rev-vdW-DF2": [6.1, 7.2, 8.0], "r²SCAN+rVV10": [5.2, 6.4, 7.3], "optB88-vdW": [6.7, 7.7, 8.4], "RPBE": [7.0, 8.0, 8.7], "range": [1.8, 1.6, 1.4], "range_without_RPBE": [1.5, 1.3, 1.1]}}}, "in_rev-vdW-DF2": {"apart": {"CH3C(C)C(C)CHCHCC*": "C to 3 Ru (×3); C to 2 Ru; C to 1 Ru (×2)", "O*": "O to 3 Ru", "CH2C(C)C(C)CHCHCC*": "C to 3 Ru (×3); C to 2 Ru; C to 1 Ru (×3)", "OH*": "O to 3 Ru"}, "along_the_path": {"before": {"eV_against_the_top_on_the_structures_mesh": -1.01, "parting_C11–H12_Å": 1.1, "forming_H12–O15_Å": 2.56, "bonded": "C to 3 Ru (×3); C to 2 Ru; C to 1 Ru (×2); O to 3 Ru"}, "top": {"eV_against_the_top_on_the_structures_mesh": 0.0, "parting_C11–H12_Å": 1.52, "forming_H12–O15_Å": 1.14, "bonded": "C to 3 Ru (×3); C to 2 Ru; C to 1 Ru; O to 3 Ru"}, "after": {"eV_against_the_top_on_the_structures_mesh": -0.39, "parting_C11–H12_Å": 2.74, "forming_H12–O15_Å": 0.98, "bonded": "C to 3 Ru (×3); C to 2 Ru; C to 1 Ru (×3); O to 3 Ru"}}, "at_the_top": {"bonds_to_the_slab_Å": {"C1–Ru(s)": [1.92, 2.16, 2.25], "C2–Ru(s)": [2.12, 2.24], "C7–Ru(s)": [2.34], "C8–Ru(s)": [2.01, 2.02, 2.04], "C10–Ru(s)": [1.94, 2.02, 2.13], "O15–Ru(s)": [2.08, 2.12, 2.12]}, "own_bonds_Å": {"C1–C2": 1.35, "C2–C3": 1.43, "C3–C5": 1.36, "C5–C7": 1.46, "C7–C8": 1.45, "C7–C9": 1.48, "C9–C10": 1.45, "C9–C11": 1.4}, "bader_charge_e": -2.17, "bader_charges_e": {"C1": -0.4, "C2": -0.3, "C3": 0.02, "C5": -0.0, "C7": -0.06, "C8": -0.46, "C9": 0.02, "C10": -0.5, "C11": -0.15, "O15": -0.99}, "work_function_eV": {"clean": 5.29, "with_it": 4.77}, "d_band_centre_of_the_bonded_atoms_when_clean_eV": -1.46, "largest_move_of_a_slab_atom_Å": 0.17, "wavenumbers_cm-1": "920i 68 185 211 240 277 284 297 322 344 360 375 393 452 475 523 532 551 562 589 617 633 658 718 737 866 905 916 957 1001 1069 1127 1160 1227 1235 1273 1362 1392 1492 1518 1566 3026 3059 3096 3122", "structure_Å": "C1 0.00 0.00 1.46; C2 0.20 1.28 1.83; C3 0.34 2.19 2.93; H4 -0.50 2.27 3.63; C5 1.45 2.95 3.13; H6 1.43 3.65 3.96; C7 2.67 2.92 2.33; C8 2.91 1.89 1.34; C9 3.64 4.02 2.49; C10 4.40 4.21 1.27; C11 3.56 5.06 3.42; H12 2.96 6.06 2.44; H13 2.93 4.99 4.30; H14 4.46 5.68 3.52; O15 2.78 6.58 1.44; Ru(s) 0.14 -1.30 0.05; Ru(s) -1.19 1.15 0.07; Ru(s) 1.48 1.07 0.16; Ru(s) 2.82 3.48 0.06; Ru(s) 4.26 1.07 0.10; Ru(s) 5.69 3.40 0.06; Ru(s) 4.24 5.85 0.09; Ru(s) 1.44 5.82 0.04; Ru(s) 2.87 8.19 0.05"}}, "notes": ["Whatever has over nine atoms other than H is in a wider cell than the rest. Each energy is taken against its own cell's clean slab."], "run_times": ["a search for a fragment's poses with the learned potential PET-MAD (114 atoms): 1,353 s on 16 vCPUs (AMD EPYC).", "a search for a step's saddles with the learned potential PET-MAD (115 atoms): 1,889 s on 16 vCPUs (AMD EPYC).", "rev-vdW-DF2 search for a saddle and its ends in our DFT code, with the learned potential PET-MAD choosing the steps, 2 runs (115 atoms): 1,434 to 2,256 s each on 16 vCPUs (AMD EPYC).", "rev-vdW-DF2 relaxation of a slab in our DFT code (100 atoms): 82 s on 16 vCPUs (AMD EPYC).", "rev-vdW-DF2 single point on a slab in our DFT code, with a search for lower electronic states, 3 runs (100 to 115 atoms): 47 to 1,557 s each on 16 vCPUs (AMD EPYC).", "r²SCAN+rVV10 single point on a slab in our DFT code, with a search for lower electronic states, 2 runs (100 to 115 atoms): 266 to 520 s each on 16 vCPUs (AMD EPYC).", "optB88-vdW single point on a slab in our DFT code, with a search for lower electronic states, 2 runs (100 to 115 atoms): 78 to 149 s each on 16 vCPUs (AMD EPYC).", "RPBE single point on a slab in our DFT code, with a search for lower electronic states, 2 runs (100 to 115 atoms): 54 to 122 s each on 16 vCPUs (AMD EPYC).", "searches for saddles and their ends with a learned potential, and not DFT (115 atoms): 11 s on one shared H100.", "rev-vdW-DF2 force constants of an adsorbate by finite differences in our DFT code, 3 runs (115 atoms): 1,330 to 1,862 s each on 16 vCPUs (AMD EPYC)."]}